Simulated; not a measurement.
{"formula": "Ac3V2N6", "space_group": "I4/mmm", "property": "orbital make-up of the electronic states", "method": {"name": "r²SCAN, with Löwdin's projections of the states", "program": "our DFT code", "known_error": "In our tests on 61 crystals, our DFT code and VASP agreed within 0.05 eV on a centre and 1 point on a share nine times in ten, but another choice of orbitals often changes a share by 10 to 60% of itself, and typically moves a centre by 0.1 eV, or by 0.3 for an early metal's d and 0.7 for a metal's p."}, "notes": ["Our DFT code projects the states on free atoms' orbitals, made orthogonal by Löwdin's method, and our own script averages over energy, so counts and shares are approximate.", "A shell's centre is the mean energy of the middle 80% of its filled states, over all its element's atoms, and its marks are the means around their 10% and 90% points. Its count includes its share of the bonds, so a formally empty shell has one too.", "What a shell has below the lowest energy that is counted, as in the 2s bands of N, O and F, is left out, so its count can be short.", "Energies are from the Fermi level, and states are counted down to −12 eV. A shell may have gaps between its marks, so its centre is a mean and needn't be a level. Weight in a distant band can pull a mark far out, and the centre too.", "Densities of states are of both spins, and are converged to about 5%, except beside narrow peaks and in dips. Those at the Fermi level are averaged over about 0.1 eV, so beside a steep edge they take in its tail.", "The rest of the states lies in shells that aren't named, such as most elements' outer s, or in no orbital, as between the atoms. Most metals' empty p shells aren't projected on, so their neighbours' counts and shares take in part of that weight.", "The d shell of Ac is wide enough to take in part of the neighbours' states, so its weight in the filled states and at the Fermi level can be too high.", "The f shell of Ac is empty in the free atom, so its count is mixed in from other states, and its weight in the filled states and at the Fermi level depends much on the projection.", "The values leave out spin–orbit coupling."], "values": {"filled_shells": {"Ac 6d": {"electrons_per_atom": 1.3, "centre_eV": -3.73, "lower_mark_eV": -5.3, "upper_mark_eV": -1.7}, "Ac 5f": {"electrons_per_atom": 0.4, "centre_eV": -3.33, "lower_mark_eV": -5.3, "upper_mark_eV": -1.4}, "V 3d": {"electrons_per_atom": 3.1, "centre_eV": -4.08, "lower_mark_eV": -5.3, "upper_mark_eV": -1.6}, "N 2p": {"electrons_per_atom": 3.9, "centre_eV": -3.65, "lower_mark_eV": -5.3, "upper_mark_eV": -1.8}}, "states_at_the_fermi_level_per_eV_per_atom": 0.23, "mean_states_per_eV_per_atom_in_ranges_from_the_fermi_level": {"−1.5 to 0 eV": 0.12, "−0.3 to 0 eV": 0.14, "0 to 0.3 eV": 0.35, "0 to 1.5 eV": 0.72}, "shares_at_the_fermi_level_percent": {"V 3d": 56, "Ac 6d": 19, "N 2p": 16, "Ac 5f": 6, "the rest": 3}, "states_at_the_fermi_level_per_eV_per_atom_of_its_element": {"Ac 6d": 0.16, "Ac 5f": 0.051, "V 3d": 0.71, "N 2p": 0.066}}, "structure": {"cell": {"a": 3.973, "c": 20.852}, "sites": [["Ac", "2a", 0, 0, 0], ["Ac", "4e", 0, 0, 0.1771], ["V", "4e", 0, 0, 0.3964], ["N", "4e", 0, 0, 0.3104], ["N", "8g", 0, 0.5, 0.0883]], "relaxed_in": "r²SCAN", "starting_structure": "a calculated one from the Alexandria database"}, "ground_state": {"method": "r²SCAN", "program": "our DFT code", "energy_above_hull_meV_per_atom": 0, "magnetic_order": "none"}, "notes_on_the_results": {"notes": ["Within 1.5 eV of the Fermi level the density of states, per eV and atom and averaged over about 0.1 eV, is highest (1.10) at +1.10 eV. It stays above half of that from +0.53 to +1.48 eV. Within 1.5 eV of the Fermi level it is lowest (0.078) at −0.65 eV."]}, "run_times": {"this_property": ["Our DFT code, r²SCAN single point with density of states (11 atoms, 9×9×9 k-mesh, 17×17×17 k-mesh for the density of states): 45 s on 16 vCPUs (Intel Xeon)."]}}